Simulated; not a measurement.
{"series": "HfO2 with 1 Sn on cation sites and n uncompensated anion vacancies, in a cell of 32 formula units, stress-free", "what_changes": "the number n", "about": "These values are gathered from the members' own records, and the series may have further members that aren't given here. A pair of members is compared in the methods that have both. The methods disagree on it if two put it in opposite orders, each by more than any stated margin, and it's otherwise too close to tell if one is within that margin. Signs are counted likewise. A percentage is null where the mean size is within the margin. Agreement between methods doesn't show that they're right.", "quantities": [{"quantity": "the monoclinic (P2₁/c) phase's energy over the polar phase's, in meV per formula unit", "methods_and_checks": ["DFT, from structures that the learned potential PET-MAD proposed. Each semilocal functional has its own relaxations, and any other method is a single point on those of r²SCAN+rVV10. The nearest checks against measurements follow, for r²SCAN+rVV10. The tetragonal phase's energy over the monoclinic's at 0 K, against the heats of that change in hot HfO2 and ZrO2: 28% too high on 2 values (mark 30%); the change is 98% off. This missed our marks. Whether the dopants with which one lab found a high remanent polarisation (Y, La, Sr, Ba, Nd, Sm and Er) favour polar over monoclinic HfO2, at 6.25%, more than those with a low one (Al, Ga, In, Mg, Co and Ni): 42 of 42 pairs go the right way. This met our marks. The order within either group wasn't tested. Which way HfO2's phases move with more Y, Sr, Ba, Mg or Ce, against experiment: 5 of 6 go the right way. This met our marks. The wrong one is Mg's."], "members": [{"member": "n = 0 (Hf31SnO64)", "r²SCAN+rVV10": -41.9, "r²SCAN": -59.4, "PBEsol": -58.1, "LDA": -46.9, "HSE06": -67.3}, {"member": "n = 1 (Hf31SnO63)", "r²SCAN+rVV10": -32.1, "r²SCAN": -47.7, "PBEsol": -47.5, "LDA": -37.3, "HSE06": -54.1}, {"member": "n = 2 (Hf31SnO62)", "r²SCAN+rVV10": -48.3, "r²SCAN": -65.2, "PBEsol": -63.4, "LDA": -52.9, "HSE06": -73.1}], "agreement": {"margin": 2.0, "all methods": {"on_each_member's_sign": {"agree": 3, "disagree": 0}, "on_each_pair's_order": {"agree": 3, "disagree": 0}}, "r²SCAN against r²SCAN+rVV10": {"on_each_member's_sign": {"agree": 3, "disagree": 0}, "on_each_pair's_order": {"agree": 3, "disagree": 0}, "mean_difference": -16.7, "mean_absolute_difference_as_percent_of_the_mean_size": 40.9, "mean_absolute_difference_in_changes_between_members_as_percent_of_their_mean_size": 11.7}, "PBEsol against r²SCAN+rVV10": {"on_each_member's_sign": {"agree": 3, "disagree": 0}, "on_each_pair's_order": {"agree": 3, "disagree": 0}, "mean_difference": -15.6, "mean_absolute_difference_as_percent_of_the_mean_size": 38.2, "mean_absolute_difference_in_changes_between_members_as_percent_of_their_mean_size": 6.8}, "LDA against r²SCAN+rVV10": {"on_each_member's_sign": {"agree": 3, "disagree": 0}, "on_each_pair's_order": {"agree": 3, "disagree": 0}, "mean_difference": -4.93, "mean_absolute_difference_as_percent_of_the_mean_size": 12.1, "mean_absolute_difference_in_changes_between_members_as_percent_of_their_mean_size": 3.7}, "HSE06 against r²SCAN+rVV10": {"on_each_member's_sign": {"agree": 3, "disagree": 0}, "on_each_pair's_order": {"agree": 3, "disagree": 0}, "mean_difference": -24.1, "mean_absolute_difference_as_percent_of_the_mean_size": 59.0, "mean_absolute_difference_in_changes_between_members_as_percent_of_their_mean_size": 21.0}}}, {"quantity": "the tetragonal (P4₂/nmc) phase's energy over the polar phase's, in meV per formula unit", "methods_and_checks": ["DFT, from structures that the learned potential PET-MAD proposed. Each semilocal functional has its own relaxations, and any other method is a single point on those of r²SCAN+rVV10. The nearest checks against measurements follow, for r²SCAN+rVV10. The tetragonal phase's energy over the monoclinic's at 0 K, against the heats of that change in hot HfO2 and ZrO2: 28% too high on 2 values (mark 30%); the change is 98% off. This missed our marks. Whether the dopants with which one lab found a high remanent polarisation (Y, La, Sr, Ba, Nd, Sm and Er) favour polar over monoclinic HfO2, at 6.25%, more than those with a low one (Al, Ga, In, Mg, Co and Ni): 42 of 42 pairs go the right way. This met our marks. The order within either group wasn't tested. Which way HfO2's phases move with more Y, Sr, Ba, Mg or Ce, against experiment: 5 of 6 go the right way. This met our marks. The wrong one is Mg's."], "members": [{"member": "n = 0 (Hf31SnO64)", "note": "Its own record lists a doubt. Of the Hf and Zr that could have eight bonds in the tetragonal cell, fewer keep them in r²SCAN (65%) than in r²SCAN+rVV10 (100%). So that cell has distorted there, and part of the difference between the functionals is one of structure.", "r²SCAN+rVV10": 78.5, "PBEsol": 72.1, "LDA": 65.7, "HSE06": 72.9}, {"member": "n = 1 (Hf31SnO63)", "note": "Its own record lists a doubt. In r²SCAN, the tetragonal phase relaxed to a structure nearer to the polar phase.", "r²SCAN+rVV10": 63.3, "PBEsol": 58.9, "LDA": 53.2, "HSE06": 58.8}, {"member": "n = 2 (Hf31SnO62)", "note": "Its own record lists a doubt. Of the Hf and Zr that could have eight bonds in the tetragonal cell, fewer keep them in r²SCAN (39%) and PBEsol (39%) than in r²SCAN+rVV10 (90%). So that cell has distorted there, and part of the difference between the functionals is one of structure.", "r²SCAN+rVV10": 46.5, "PBEsol": 37.2, "LDA": 36.9, "HSE06": 42.4}]}, {"quantity": "the polar phase's gap, in eV", "methods_and_checks": ["DFT, from structures that the learned potential PET-MAD proposed. Each semilocal functional has its own relaxations, and any other method is a single point on those of r²SCAN+rVV10. The gap counts a defect's level. The nearest checks against measurements follow. The HSE06 gap, against a film of Hf0.5Zr0.5O2: 6% too high on 1 value (mark 10%). This met our marks."], "members": [{"member": "n = 0 (Hf31SnO64)", "r²SCAN+rVV10": 4.51, "r²SCAN": 4.49, "PBEsol": 3.79, "LDA": 3.86, "HSE06": 5.61}, {"member": "n = 1 (Hf31SnO63)", "r²SCAN+rVV10": 3.19, "r²SCAN": 3.2, "PBEsol": 2.76, "LDA": 2.74, "HSE06": 3.87}, {"member": "n = 2 (Hf31SnO62)", "r²SCAN+rVV10": 1.97, "r²SCAN": 1.95, "PBEsol": 1.62, "LDA": 1.61, "HSE06": 2.52}], "agreement": {"margin": 0.03, "all methods": {"on_each_member's_sign": {"agree": 3, "disagree": 0}, "on_each_pair's_order": {"agree": 3, "disagree": 0}}, "r²SCAN against r²SCAN+rVV10": {"on_each_member's_sign": {"agree": 3, "disagree": 0}, "on_each_pair's_order": {"agree": 3, "disagree": 0}, "mean_difference": -0.01, "mean_absolute_difference_as_percent_of_the_mean_size": 0.5, "mean_absolute_difference_in_changes_between_members_as_percent_of_their_mean_size": 1.2}, "PBEsol against r²SCAN+rVV10": {"on_each_member's_sign": {"agree": 3, "disagree": 0}, "on_each_pair's_order": {"agree": 3, "disagree": 0}, "mean_difference": -0.5, "mean_absolute_difference_as_percent_of_the_mean_size": 15.5, "mean_absolute_difference_in_changes_between_members_as_percent_of_their_mean_size": 14.6}, "LDA against r²SCAN+rVV10": {"on_each_member's_sign": {"agree": 3, "disagree": 0}, "on_each_pair's_order": {"agree": 3, "disagree": 0}, "mean_difference": -0.487, "mean_absolute_difference_as_percent_of_the_mean_size": 15.1, "mean_absolute_difference_in_changes_between_members_as_percent_of_their_mean_size": 11.4}, "HSE06 against r²SCAN+rVV10": {"on_each_member's_sign": {"agree": 3, "disagree": 0}, "on_each_pair's_order": {"agree": 3, "disagree": 0}, "mean_difference": 0.777, "mean_absolute_difference_as_percent_of_the_mean_size": 24.1, "mean_absolute_difference_in_changes_between_members_as_percent_of_their_mean_size": 21.7}}}, {"quantity": "the barrier to uniform reversal by the tetragonal structure, in meV per formula unit", "methods_and_checks": ["DFT, from structures that the learned potential PET-MAD proposed. Each semilocal functional has its own relaxations, and any other method is a single point on those of r²SCAN+rVV10. A barrier is its top over the starting state, so it leaves out the larger climb from any lower structure on the way. Barriers have no measured values. The nearest checks against measurements follow, for r²SCAN+rVV10. The steepest slope of a uniform reversal's energy against its polarisation, on the route where it's least, against the coercive fields along c of (111) HfO2 films with Ce, Y or Zr: 7.7 times as large on 5 values (mark 50%). This missed our marks. Films switch by nuclei and moving walls."], "members": [{"member": "n = 0 (Hf31SnO64)", "r²SCAN+rVV10": 83.8, "r²SCAN": 82.5, "PBEsol": 76.9, "LDA": 75.7, "HSE06": 77.1}, {"member": "n = 1 (Hf31SnO63)", "r²SCAN+rVV10": 76.1, "r²SCAN": 74.0, "PBEsol": 71.3, "LDA": 70.5, "HSE06": 69.3}, {"member": "n = 2 (Hf31SnO62)", "note": "Its own record lists a doubt. In r²SCAN the band by the tetragonal structure settled on another way than in r²SCAN+rVV10, so its top (61.3 meV per formula unit) isn't counted as this route's barrier.", "r²SCAN+rVV10": 52.9, "PBEsol": 49.1, "LDA": 48.3, "HSE06": 47.7}], "agreement": {"margin": 2.0, "all methods": {"on_each_member's_sign": {"agree": 3, "disagree": 0}, "on_each_pair's_order": {"agree": 3, "disagree": 0}}, "PBEsol against r²SCAN+rVV10": {"on_each_member's_sign": {"agree": 3, "disagree": 0}, "on_each_pair's_order": {"agree": 3, "disagree": 0}, "mean_difference": -5.17, "mean_absolute_difference_as_percent_of_the_mean_size": 7.3, "mean_absolute_difference_in_changes_between_members_as_percent_of_their_mean_size": 10.0}, "LDA against r²SCAN+rVV10": {"on_each_member's_sign": {"agree": 3, "disagree": 0}, "on_each_pair's_order": {"agree": 3, "disagree": 0}, "mean_difference": -6.1, "mean_absolute_difference_as_percent_of_the_mean_size": 8.6, "mean_absolute_difference_in_changes_between_members_as_percent_of_their_mean_size": 11.3}, "HSE06 against r²SCAN+rVV10": {"on_each_member's_sign": {"agree": 3, "disagree": 0}, "on_each_pair's_order": {"agree": 3, "disagree": 0}, "mean_difference": -6.23, "mean_absolute_difference_as_percent_of_the_mean_size": 8.8, "mean_absolute_difference_in_changes_between_members_as_percent_of_their_mean_size": 5.2}, "r²SCAN against r²SCAN+rVV10": {"on_each_member's_sign": {"agree": 2, "disagree": 0}, "on_each_pair's_order": {"agree": 1, "disagree": 0}, "mean_difference": -1.7, "mean_absolute_difference_as_percent_of_the_mean_size": 2.1, "mean_absolute_difference_in_changes_between_members_as_percent_of_their_mean_size": 10.4}}}, {"quantity": "the barrier to uniform reversal across the cation planes, in meV per formula unit", "methods_and_checks": ["DFT, from structures that the learned potential PET-MAD proposed. Each semilocal functional has its own relaxations, and any other method is a single point on those of r²SCAN+rVV10. A barrier is its top over the starting state, so it leaves out the larger climb from any lower structure on the way. Barriers have no measured values. The nearest checks against measurements follow, for r²SCAN+rVV10. The steepest slope of a uniform reversal's energy against its polarisation, on the route where it's least, against the coercive fields along c of (111) HfO2 films with Ce, Y or Zr: 7.7 times as large on 5 values (mark 50%). This missed our marks. Films switch by nuclei and moving walls."], "members": [{"member": "n = 0 (Hf31SnO64)", "r²SCAN+rVV10": 167.1, "r²SCAN": 181.4, "PBEsol": 169.7, "LDA": 165.4, "HSE06": 198.9}, {"member": "n = 1 (Hf31SnO63)", "r²SCAN+rVV10": 156.4, "r²SCAN": 169.1, "PBEsol": 158.3, "LDA": 154.3, "HSE06": 187.3}, {"member": "n = 2 (Hf31SnO62)", "r²SCAN+rVV10": 170.8, "r²SCAN": 183.5, "PBEsol": 168.2, "LDA": 164.5, "HSE06": 197.9}], "agreement": {"margin": 2.0, "all methods": {"on_each_member's_sign": {"agree": 3, "disagree": 0}, "on_each_pair's_order": {"agree": 2, "disagree": 0, "too_close_to_tell": 1}}, "r²SCAN against r²SCAN+rVV10": {"on_each_member's_sign": {"agree": 3, "disagree": 0}, "on_each_pair's_order": {"agree": 3, "disagree": 0}, "mean_difference": 13.2, "mean_absolute_difference_as_percent_of_the_mean_size": 8.0, "mean_absolute_difference_in_changes_between_members_as_percent_of_their_mean_size": 11.1}, "PBEsol against r²SCAN+rVV10": {"on_each_member's_sign": {"agree": 3, "disagree": 0}, "on_each_pair's_order": {"agree": 2, "disagree": 0, "too_close_to_tell": 1}, "mean_difference": 0.633, "mean_absolute_difference_as_percent_of_the_mean_size": 1.4, "mean_absolute_difference_in_changes_between_members_as_percent_of_their_mean_size": 36.1}, "LDA against r²SCAN+rVV10": {"on_each_member's_sign": {"agree": 3, "disagree": 0}, "on_each_pair's_order": {"agree": 2, "disagree": 0, "too_close_to_tell": 1}, "mean_difference": -3.37, "mean_absolute_difference_as_percent_of_the_mean_size": 2.0, "mean_absolute_difference_in_changes_between_members_as_percent_of_their_mean_size": 31.9}, "HSE06 against r²SCAN+rVV10": {"on_each_member's_sign": {"agree": 3, "disagree": 0}, "on_each_pair's_order": {"agree": 2, "disagree": 0, "too_close_to_tell": 1}, "mean_difference": 29.9, "mean_absolute_difference_as_percent_of_the_mean_size": 18.2, "mean_absolute_difference_in_changes_between_members_as_percent_of_their_mean_size": 32.6}}}, {"quantity": "the barrier on the lowest free path found, in meV per formula unit", "methods_and_checks": ["DFT, from structures that the learned potential PET-MAD proposed. Each semilocal functional has its own relaxations, and any other method is a single point on those of r²SCAN+rVV10. A barrier is its top over the starting state, so it leaves out the larger climb from any lower structure on the way. On a free path the rows of atoms needn't reverse in step, so its barrier depends on the cell's size. The main method is r²SCAN+rVV10. The other methods have only the saddle that is highest in the main one. Barriers have no measured values. The nearest checks against measurements follow, for r²SCAN+rVV10. The steepest slope of a uniform reversal's energy against its polarisation, on the route where it's least, against the coercive fields along c of (111) HfO2 films with Ce, Y or Zr: 7.7 times as large on 5 values (mark 50%). This missed our marks. Films switch by nuclei and moving walls."], "members": [{"member": "n = 0 (Hf31SnO64)", "r²SCAN+rVV10": 60.7, "PBEsol": 59.6, "LDA": 59.1}, {"member": "n = 1 (Hf31SnO63)", "r²SCAN+rVV10": 58.6, "r²SCAN": 63.8, "PBEsol": 57.3, "LDA": 56.4}, {"member": "n = 2 (Hf31SnO62)", "note": "No value, for a reason that its own record gives."}]}, {"quantity": "the polarisation that reverses by the tetragonal structure, in μC/cm²", "methods_and_checks": ["DFT, from structures that the learned potential PET-MAD proposed. Each semilocal functional has its own relaxations, and any other method is a single point on those of r²SCAN+rVV10. The nearest checks against measurements follow, for r²SCAN+rVV10. The polarisation by the tetragonal route, against spontaneous ones inferred from Y-doped HfO2 films: 12% off on 3 values (mark 20%). This met our marks. That polarisation, against √3 times the remanent one of (111) HfO2 films with Ce, Y or Zr: 2.1 times as large on 5 values (mark 20%); the changes are 46% off; 2 of 2 go the right way. This missed our marks. A remanent value counts only the part of a film that is polar and switches."], "members": [{"member": "n = 0 (Hf31SnO64)", "r²SCAN+rVV10": 53.4, "r²SCAN": 51.2, "PBEsol": 53.7, "LDA": 56.2}, {"member": "n = 1 (Hf31SnO63)", "r²SCAN+rVV10": 49.9, "r²SCAN": 47.9, "PBEsol": 50.1, "LDA": 52.6}, {"member": "n = 2 (Hf31SnO62)", "r²SCAN+rVV10": 50.2, "r²SCAN": 48.1, "PBEsol": 50.3, "LDA": 52.8}], "agreement": {"margin": 0.3, "all methods": {"on_each_member's_sign": {"agree": 3, "disagree": 0}, "on_each_pair's_order": {"agree": 2, "disagree": 0, "too_close_to_tell": 1}}, "r²SCAN against r²SCAN+rVV10": {"on_each_member's_sign": {"agree": 3, "disagree": 0}, "on_each_pair's_order": {"agree": 2, "disagree": 0, "too_close_to_tell": 1}, "mean_difference": -2.1, "mean_absolute_difference_as_percent_of_the_mean_size": 4.1, "mean_absolute_difference_in_changes_between_members_as_percent_of_their_mean_size": 5.7}, "PBEsol against r²SCAN+rVV10": {"on_each_member's_sign": {"agree": 3, "disagree": 0}, "on_each_pair's_order": {"agree": 2, "disagree": 0, "too_close_to_tell": 1}, "mean_difference": 0.2, "mean_absolute_difference_as_percent_of_the_mean_size": 0.4, "mean_absolute_difference_in_changes_between_members_as_percent_of_their_mean_size": 5.7}, "LDA against r²SCAN+rVV10": {"on_each_member's_sign": {"agree": 3, "disagree": 0}, "on_each_pair's_order": {"agree": 2, "disagree": 0, "too_close_to_tell": 1}, "mean_difference": 2.7, "mean_absolute_difference_as_percent_of_the_mean_size": 5.3, "mean_absolute_difference_in_changes_between_members_as_percent_of_their_mean_size": 5.7}}}, {"quantity": "the polarisation that reverses across the cation planes, in μC/cm²", "methods_and_checks": ["DFT, from structures that the learned potential PET-MAD proposed. Each semilocal functional has its own relaxations, and any other method is a single point on those of r²SCAN+rVV10. The nearest checks against measurements follow, for r²SCAN+rVV10. The polarisation by the tetragonal route, against spontaneous ones inferred from Y-doped HfO2 films: 12% off on 3 values (mark 20%). This met our marks. That polarisation, against √3 times the remanent one of (111) HfO2 films with Ce, Y or Zr: 2.1 times as large on 5 values (mark 20%); the changes are 46% off; 2 of 2 go the right way. This missed our marks. A remanent value counts only the part of a film that is polar and switches."], "members": [{"member": "n = 0 (Hf31SnO64)", "r²SCAN+rVV10": 68.7, "r²SCAN": 70.2, "PBEsol": 68.4, "LDA": 68.0}, {"member": "n = 1 (Hf31SnO63)", "r²SCAN+rVV10": 67.5, "r²SCAN": 68.8, "PBEsol": 67.1, "LDA": 66.7}, {"member": "n = 2 (Hf31SnO62)", "r²SCAN+rVV10": 69.5, "r²SCAN": 71.0, "PBEsol": 69.3, "LDA": 68.9}], "agreement": {"margin": 0.3, "all methods": {"on_each_member's_sign": {"agree": 3, "disagree": 0}, "on_each_pair's_order": {"agree": 3, "disagree": 0}}, "r²SCAN against r²SCAN+rVV10": {"on_each_member's_sign": {"agree": 3, "disagree": 0}, "on_each_pair's_order": {"agree": 3, "disagree": 0}, "mean_difference": 1.43, "mean_absolute_difference_as_percent_of_the_mean_size": 2.1, "mean_absolute_difference_in_changes_between_members_as_percent_of_their_mean_size": 10.0}, "PBEsol against r²SCAN+rVV10": {"on_each_member's_sign": {"agree": 3, "disagree": 0}, "on_each_pair's_order": {"agree": 3, "disagree": 0}, "mean_difference": -0.3, "mean_absolute_difference_as_percent_of_the_mean_size": 0.4, "mean_absolute_difference_in_changes_between_members_as_percent_of_their_mean_size": 10.0}, "LDA against r²SCAN+rVV10": {"on_each_member's_sign": {"agree": 3, "disagree": 0}, "on_each_pair's_order": {"agree": 3, "disagree": 0}, "mean_difference": -0.7, "mean_absolute_difference_as_percent_of_the_mean_size": 1.0, "mean_absolute_difference_in_changes_between_members_as_percent_of_their_mean_size": 10.0}}}]}